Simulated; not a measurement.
{"formula": "Ta0.5Ti1.5GaC", "space_group": "P6_3/mmc", "property": "random alloy", "of": {"alloy": "(Ta1-xTix)2GaC", "x": 0.75}, "method": {"name": "r²SCAN on a special quasirandom cell of 56 atoms, at 0 K and without the entropy of mixing", "program": "The DFT code, and icet 4.0 for the arrangement", "known_error": "We have no test on such alloys, and in our tests on eight alloys of two metals, the mixing energy missed the measured or fitted one by 17 meV per atom on average, and by 48 in Cu–Au."}, "notes": ["Neither end member was found to have moments, and the cell was calculated without spin.", "The distances are means over each shared site's 3 nearest atoms.", "The formation energy is relative to ω-Ti (lower in r²SCAN than its usual form), bcc Ta, α-Ga and graphite."], "values": {"mixing_energy_meV_per_atom": -29.4, "interaction_parameter_eV_per_shared_site": -0.314, "formation_energy_eV_per_atom": -0.813, "density_g_per_cm3": 7.38, "volume_Å3_per_atom": 13.73, "volume_above_vegards_law_percent": -0.2, "mean_nearest_neighbour_distances_Å": {"Ta–C": 2.15, "Ti–C": 2.12}}, "structure": {"cell": {"a": 3.084, "c": 13.336}, "sites": [[{"Ta": 0.25, "Ti": 0.75}, "4f", "1/3", "2/3", 0.5871], ["Ga", "2c", "1/3", "2/3", 0.25], ["C", "2a", 0, 0, 0]], "relaxed_in": "r²SCAN", "starting_structure": "one between the relaxed Ta2GaC and Ti2GaC, both begun in the structure of Ta2GaC, which is a calculated one from the Materials Project"}, "ground_state": {"method": "r²SCAN", "program": "dft", "energy_above_hull_meV_per_atom": 0}, "notes_on_the_results": {"notes": ["Among measured and predicted phases the hull is of Ti4Ta2Ga3C3 (C2/c) and Ti2GaC (P6_3/mmc), and lies 29 meV per atom below the end members in this structure, from which the mixing energy is taken.", "The mixing energy takes the end members on the cell's own k-points, and would be −29.6 meV per atom with them on their usual meshes. In our tests on small cells of metals, the k-points left errors of up to 4 meV per atom in the mixing energy.", "The structure is the supercell's average, in Ta2GaC's symmetry, and the atoms lie up to 0.07 Å from its sites. A learned potential took the relaxation's first steps, and DFT finished it.", "Another structure of this formula, one from our own calculations in space group Pmc2_1, lies 3 meV per atom below the crystal, which counts as a tie, and has nearly the same volume."]}, "run_times": {"this_property": ["r²SCAN single point, 12 runs (8 atoms): from 5 s (363 k-points, light settings) to 36 s (840 k-points) on 4 vCPUs, summing to 3.0 min.", "r²SCAN single point (56 atoms, 120 k-points): 3.1 min on 16 vCPUs (AMD EPYC).", "r²SCAN relaxation, 2 runs (8 atoms, 432 k-points, 6 steps): 11 to 13 s each on 4 vCPUs.", "r²SCAN relaxation (56 atoms, 75 k-points, 4 steps): 2.8 min on 16 vCPUs (AMD EPYC).", "r²SCAN single point with band energies, 2 runs (8 atoms, 507 k-points, bands at 164 k-points): 15 to 24 s each on 4 vCPUs.", "r²SCAN single point with density of states (8 atoms, 300 k-points, 2,400-point k-mesh for the density of states): 9 s on 4 vCPUs (Intel Xeon 6975P-C).", "r²SCAN+SOC single point with density of states (8 atoms, 300 k-points, 2,400-point k-mesh for the density of states): 32 s on 4 vCPUs (AMD EPYC).", "The learned potential PET-MAD, first guess at the structure, which DFT may not use (8 atoms): 12 s on 4 vCPUs (AMD EPYC).", "The learned potential PET-MAD, relaxations of the shaken end members, with the choice of their supercell (56 atoms): 28 s on 4 vCPUs (AMD EPYC).", "icet and the learned potential PET-MAD, search for a special quasirandom structure, and its relaxation to start DFT from (56 atoms): 35 s on 4 vCPUs (AMD EPYC).", "Together these used 2.0 vCPU-hours.", "Of these, the runs added for a random alloy's supercell (methods run: r²SCAN, a learned potential) used 1.9 vCPU-hours.", "A calculation may also rest on runs that weren't added for it.", "Its runs, timed or not, include those on its pure end members."]}}